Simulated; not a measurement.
{"material": "amorphous SiO₂/largely crystalline HfO₂ with an oxide layer of 50% Al and 50% Ga", "family": "dipole layers between amorphous silica and largely crystalline hafnia", "design": {"dopant": "Ga", "codopant": "Al", "share": 50}, "added_cations_1e14_per_cm2": {"Al": 3.63, "Ga": 3.63}, "method": "Learned potentials made this structure. NEP89 quenched the two films, and PET-MAD relaxed them, and then, with every mass set to 25 u, melted the middle of the stack at 5000 K, held it at 3200 K for 4.5 ps, cooled it to 1400 K in 9 ps and then to 100 K, and relaxed it. r²SCAN at 500 eV (PAW, Γ point, dipole correction) then relaxed it for up to 12 steps, towards 0.12 eV/Å. Atoms tagged 0 stayed where the potentials put them, and those tagged 2 moved as one body. The undoped stacks' and crystalline oxides' values were calculated beforehand in the DFT code, with the same PAW files. A threshold shift is the vacuum step of a blank, which is the same stack with a layer of HfO₂, less this stack's.", "check_against_measurements": "This method missed its check: for six elements, differences between mean shifts were 0.32 V off, where 0.25 was allowed and predicting no change gives 0.44. That supports a large change's direction, and not its size. The other quantities are unchecked. Measured with Al alone, in other stacks: +40 mV for each 10¹⁴/cm² (Suarez-Segovia et al., IEEE Electron Device Letters), and +0.12 V for 0.56 nm of its oxide (Zheng et al., IEEE Transactions on Electron Devices, 2022). No measured shift was compared for Ga.", "limits": "There is no silicon channel, gate metal or fixed charge, and the layer was put at the interface by hand. The potentials have no explicit long-range electrostatics. PET-MAD's energies favour large dipoles more than r²SCAN's do, so it probably exaggerates differences between layers. The slab's free faces can set its gap. The melt's height is fixed by an assumed volume for each oxide, which the added thickness mostly repeats.", "note": "This is one small glass. Its step scatters from glass to glass by 0.6 to 1.2 V, depending on the layer, so only the mean of many is a prediction. A state's shares are as the DFT code divides it among the atoms, and another division would give other shares.", "zero_of_the_shifts": "The blank only adds HfO₂ to HfO₂, which should shift nothing, yet its vacuum step lies 0.26 ± 0.05 V from that of the stack with no layer, for an unknown cause. So the zero of these shifts is unsure by about that much, and those from the blank were mostly more negative than the measured ones.", "threshold_shift_of_all_cells_V": {"mean": 0.173, "standard_error": 0.076, "cells": 128, "mean_from_the_stack_with_no_layer": 0.437}, "r2SCAN": {"vacuum_step_hafnia_less_silica_eV": -1.63, "slab_gap_eV": 4.118, "highest_filled_state_shares": {"O": 0.95, "Si": 0.02, "Hf": 0.02, "Ga": 0.0, "Al": 0.01}, "lowest_empty_state_shares": {"O": 0.4, "Si": 0.0, "Hf": 0.59, "Ga": 0.01, "Al": 0.0}, "threshold_shift_V": 0.086, "largest_force_left_eV_per_angstrom": 0.233, "dopants": {"Al": {"effective_coordination_number": 3.79, "oxygen_bond_angstrom": 1.776, "share_of_its_oxygens_on_Si": 0.55, "share_of_its_oxygens_on_Hf": 0.27}, "Ga": {"effective_coordination_number": 3.94, "oxygen_bond_angstrom": 1.855, "share_of_its_oxygens_on_Si": 0.38, "share_of_its_oxygens_on_Hf": 0.46}}, "Si_O_Si_bridges": 41, "oxygens_on_one_Si": 14, "O_O_bonds": 0}, "structure_from_the_learned_potentials": {"cell_angstrom": [10.5, 10.5, 29.0], "elements": "O Si Si Si O O O Si O O O O O O O Si O O Si Si O O Si O O Si O O Si O Si O Si O Si O O O Si O O O O O Si Si O O O Si O O O O Si O O Si O O O O O Si O Si O Si Si Si O O O O O Hf O Hf O O Hf Hf Hf Hf Hf O O O Hf O O O O Hf O Hf O O O O O O O O O O O O O Hf O Hf Hf O Hf Hf O O O O Hf Hf O O O Hf O O Hf O Hf Hf Hf O O O Hf O O O O Hf O O O O O O Ga O O Ga O Al O Ga O Al Al Ga Al O O O", "tags": "11101010011010101100010010001110100001111110111101101010100001010011101011112111111121212122222122121222122212212221111121112221112222112212212111111111111111111111", "positions_angstrom": [[7.678, 6.115, 13.543], [6.732, 8.818, 10.646], [2.764, 5.61, 10.883], [6.634, 8.382, 7.616], [5.761, 1.58, 13.095], [3.826, 2.789, 8.93], [9.251, 8.251, 13.1], [9.465, 2.589, 8.383], [0.504, 2.255, 7.919], [8.318, 8.659, 10.806], [1.92, 6.28, 9.647], [0.215, 10.23, 7.877], [5.928, 7.466, 11.039], [9.564, 5.928, 6.196], [6.152, 9.972, 11.624], [0.152, 10.073, 6.241], [0.2, 2.601, 11.564], [8.536, 2.754, 9.79], [8.408, 1.641, 5.946], [4.251, 2.934, 7.391], [5.741, 6.997, 7.617], [4.542, 10.155, 13.858], [5.97, 5.375, 7.538], [7.142, 5.053, 6.474], [7.502, 4.489, 11.44], [5.689, 0.572, 6.208], [8.088, 7.968, 7.072], [10.138, 7.206, 8.506], [0.775, 1.068, 11.601], [0.115, 6.656, 14.393], [7.181, 3.703, 10.042], [8.391, 1.663, 7.581], [4.347, 3.078, 10.407], [6.766, 9.087, 9.058], [2.854, 0.858, 6.254], [1.548, 0.157, 5.582], [4.211, 0.313, 5.538], [1.308, 0.821, 10.081], [0.326, 6.552, 9.811], [8.417, 5.194, 19.25], [5.937, 2.746, 10.424], [9.025, 0.807, 16.383], [3.997, 4.675, 10.484], [4.683, 4.481, 7.091], [9.66, 8.844, 11.621], [4.132, 8.663, 14.568], [4.694, 8.307, 16.021], [10.127, 10.373, 11.729], [3.076, 2.492, 6.329], [6.837, 4.832, 12.861], [10.234, 5.1, 10.271], [6.43, 4.784, 8.974], [0.14, 7.648, 11.058], [9.149, 4.119, 7.987], [4.918, 6.899, 12.185], [2.651, 0.53, 7.864], [3.393, 6.876, 11.676], [9.586, 7.378, 6.973], [9.504, 0.503, 5.548], [8.792, 3.213, 5.548], [6.974, 1.133, 5.358], [3.572, 2.193, 11.455], [6.045, 9.573, 6.703], [6.068, 10.499, 13.171], [5.433, 1.809, 7.245], [8.686, 4.574, 6.493], [1.769, 0.772, 12.821], [0.025, 0.22, 16.253], [0.223, 4.229, 11.616], [1.196, 0.878, 8.498], [8.694, 10.412, 19.406], [10.424, 8.464, 6.076], [8.522, 2.717, 20.0], [3.092, 2.782, 17.618], [1.64, 2.71, 19.924], [8.659, 6.628, 17.835], [10.283, 1.331, 21.827], [3.357, 4.182, 19.357], [5.036, 8.412, 19.967], [5.21, 5.31, 19.305], [5.08, 1.628, 17.942], [10.34, 3.979, 19.456], [10.316, 9.208, 19.523], [6.922, 9.069, 19.503], [6.783, 5.11, 23.216], [1.616, 5.176, 19.795], [5.034, 9.062, 23.58], [4.943, 2.724, 19.84], [5.034, 7.694, 22.11], [5.012, 7.754, 13.532], [3.278, 3.86, 21.63], [6.782, 6.578, 21.821], [10.286, 3.859, 21.633], [10.282, 5.109, 23.218], [3.28, 1.33, 21.824], [8.373, 1.499, 18.216], [5.03, 3.813, 23.58], [1.535, 9.059, 23.582], [6.799, 7.559, 18.146], [10.282, 6.578, 21.825], [6.444, 0.261, 18.473], [1.534, 3.812, 23.592], [1.532, 1.002, 23.642], [8.532, 1.005, 23.641], [6.762, 3.883, 14.157], [8.529, 6.257, 23.639], [6.79, 3.858, 21.632], [5.034, 1.003, 23.634], [3.275, 5.486, 17.801], [5.033, 2.444, 22.109], [6.79, 9.107, 21.626], [1.643, 1.326, 18.411], [1.532, 7.694, 22.107], [1.531, 6.255, 23.639], [8.533, 7.696, 22.108], [1.61, 6.633, 18.31], [8.754, 5.395, 16.177], [0.063, 5.22, 17.85], [10.234, 7.77, 18.088], [0.441, 10.192, 17.744], [10.282, 10.356, 23.213], [3.176, 9.245, 19.567], [3.538, 0.346, 18.4], [7.317, 10.001, 14.033], [3.284, 6.579, 21.825], [6.785, 10.359, 23.212], [10.285, 9.108, 21.626], [1.477, 10.475, 19.916], [6.755, 4.094, 19.572], [8.58, 7.937, 20.008], [1.532, 2.446, 22.116], [8.534, 2.448, 22.114], [3.282, 10.355, 23.211], [8.538, 3.813, 23.591], [1.513, 7.927, 20.0], [10.284, 2.375, 18.201], [3.281, 5.108, 23.216], [6.786, 1.33, 21.822], [6.861, 2.866, 17.991], [5.034, 6.256, 23.642], [8.536, 9.062, 23.583], [4.899, 6.858, 17.468], [3.282, 9.107, 21.625], [3.165, 7.987, 18.084], [3.619, 2.602, 14.459], [1.348, 1.195, 16.123], [1.061, 3.935, 15.263], [2.542, 8.595, 14.409], [0.203, 5.359, 15.846], [1.758, 4.743, 11.808], [8.068, 7.755, 15.746], [2.313, 2.823, 15.754], [5.356, 5.399, 12.599], [1.094, 7.959, 15.054], [1.43, 6.831, 16.329], [3.471, 1.382, 13.054], [10.372, 9.418, 15.226], [9.425, 6.409, 13.204], [7.369, 6.141, 15.328], [5.55, 2.618, 14.612], [8.592, 8.996, 14.656], [9.787, 4.793, 12.762], [5.921, 5.786, 16.205], [5.49, 1.642, 16.092]]}, "structure_after_r2SCAN": {"cell_angstrom": [10.5, 10.5, 29.0], "elements": "O Si Si Si O O O Si O O O O O O O Si O O Si Si O O Si O O Si O O Si O Si O Si O Si O O O Si O O O O O Si Si O O O Si O O O O Si O O Si O O O O O Si O Si O Si Si Si O O O O O Hf O Hf O O Hf Hf Hf Hf Hf O O O Hf O O O O Hf O Hf O O O O O O O O O O O O O Hf O Hf Hf O Hf Hf O O O O Hf Hf O O O Hf O O Hf O Hf Hf Hf O O O Hf O O O O Hf O O O O O O Ga O O Ga O Al O Ga O Al Al Ga Al O O O", "tags": "11101010011010101100010010001110100001111110111101101010100001010011101011112111111121212122222122121222122212212221111121112221112222112212212111111111111111111111", "positions_angstrom": [[7.952, 6.203, 13.589], [6.884, 9.014, 10.666], [2.936, 5.936, 10.816], [6.634, 8.382, 7.616], [5.64, 1.687, 13.09], [3.826, 2.789, 8.93], [9.311, 8.471, 13.135], [9.465, 2.589, 8.383], [0.504, 2.255, 7.919], [8.471, 9.259, 10.772], [1.977, 6.712, 9.736], [0.215, 10.23, 7.877], [6.36, 7.57, 11.201], [9.564, 5.928, 6.196], [6.167, 10.09, 11.654], [0.152, 10.073, 6.241], [0.497, 2.745, 11.646], [8.558, 2.746, 9.8], [8.408, 1.641, 5.946], [4.251, 2.934, 7.391], [5.741, 6.997, 7.617], [4.997, 10.114, 14.142], [5.97, 5.375, 7.538], [7.142, 5.053, 6.474], [7.74, 4.6, 11.392], [5.689, 0.572, 6.208], [8.088, 7.968, 7.072], [10.138, 7.206, 8.506], [1.061, 1.199, 11.639], [0.386, 6.929, 14.357], [7.253, 3.771, 10.067], [8.391, 1.663, 7.581], [4.377, 3.397, 10.31], [6.766, 9.087, 9.058], [2.854, 0.858, 6.254], [1.548, 0.157, 5.582], [4.211, 0.313, 5.538], [1.382, 0.897, 10.072], [0.361, 6.639, 9.83], [8.768, 5.485, 19.387], [5.933, 2.939, 10.509], [9.364, 1.062, 16.526], [4.052, 4.998, 10.143], [4.683, 4.481, 7.091], [9.744, 9.061, 11.677], [4.444, 8.674, 14.657], [4.942, 8.296, 16.123], [10.492, 10.454, 11.9], [3.076, 2.492, 6.329], [7.128, 4.922, 12.859], [10.49, 5.099, 10.201], [6.43, 4.784, 8.974], [-0.077, 7.603, 11.162], [9.149, 4.119, 7.987], [5.233, 6.97, 12.224], [2.651, 0.53, 7.864], [3.744, 7.085, 11.616], [9.586, 7.378, 6.973], [9.504, 0.503, 5.548], [8.792, 3.213, 5.548], [6.974, 1.133, 5.358], [3.51, 2.832, 11.495], [6.045, 9.573, 6.703], [6.217, 10.644, 13.203], [5.433, 1.809, 7.245], [8.686, 4.574, 6.493], [2.176, 0.927, 12.759], [0.357, 0.468, 16.35], [0.502, 4.381, 11.626], [1.196, 0.878, 8.498], [9.068, 10.708, 19.536], [10.424, 8.464, 6.076], [8.881, 3.021, 20.127], [3.435, 3.043, 17.719], [2.033, 3.008, 20.035], [8.98, 6.897, 17.978], [10.666, 1.677, 21.964], [3.693, 4.454, 19.477], [5.418, 8.728, 20.132], [5.566, 5.583, 19.407], [5.446, 1.912, 18.043], [10.71, 4.265, 19.571], [10.682, 9.492, 19.648], [7.287, 9.371, 19.63], [7.166, 5.456, 23.352], [1.979, 5.486, 19.907], [5.418, 9.408, 23.716], [5.315, 3.021, 19.965], [5.418, 8.04, 22.246], [5.269, 7.68, 13.652], [3.662, 4.206, 21.766], [7.166, 6.924, 21.958], [10.67, 4.206, 21.769], [10.666, 5.455, 23.355], [3.664, 1.677, 21.961], [8.735, 1.775, 18.345], [5.413, 4.159, 23.717], [1.919, 9.405, 23.718], [7.156, 7.849, 18.283], [10.665, 6.925, 21.962], [6.821, 0.55, 18.569], [1.918, 4.158, 23.729], [1.915, 1.348, 23.779], [8.916, 1.351, 23.778], [7.058, 3.858, 14.05], [8.912, 6.603, 23.776], [7.173, 4.204, 21.769], [5.417, 1.349, 23.771], [3.601, 5.71, 17.876], [5.417, 2.79, 22.245], [7.174, 9.453, 21.763], [2.005, 1.588, 18.519], [1.916, 8.04, 22.243], [1.915, 6.602, 23.776], [8.917, 8.042, 22.244], [1.959, 6.919, 18.397], [9.11, 5.811, 16.248], [0.412, 5.462, 17.962], [10.556, 8.021, 18.249], [0.809, 10.423, 17.83], [10.666, 10.702, 23.349], [3.553, 9.515, 19.692], [3.921, 0.626, 18.549], [7.66, 10.462, 13.9], [3.668, 6.926, 21.962], [7.168, 10.705, 23.348], [10.668, 9.454, 21.762], [1.837, 10.765, 20.021], [7.116, 4.361, 19.698], [8.94, 8.256, 20.158], [1.915, 2.793, 22.252], [8.918, 2.794, 22.25], [3.665, 10.701, 23.348], [8.921, 4.16, 23.727], [1.875, 8.223, 20.119], [10.652, 2.637, 18.353], [3.665, 5.454, 23.353], [7.17, 1.676, 21.958], [7.223, 3.142, 18.109], [5.418, 6.602, 23.779], [8.92, 9.408, 23.719], [5.275, 7.002, 17.602], [3.665, 9.453, 21.761], [3.566, 8.206, 18.257], [3.86, 2.928, 14.544], [1.666, 1.47, 16.232], [1.345, 4.216, 15.393], [2.857, 8.706, 14.442], [0.5, 5.679, 15.901], [1.984, 5.059, 11.792], [8.244, 8.154, 15.71], [2.61, 3.117, 15.886], [5.618, 5.429, 12.531], [1.354, 8.213, 15.064], [1.653, 7.149, 16.413], [3.685, 1.896, 12.992], [10.659, 9.708, 15.259], [9.704, 6.633, 13.139], [7.699, 6.511, 15.373], [5.767, 2.774, 14.642], [8.82, 9.373, 14.647], [10.051, 4.993, 12.735], [6.381, 5.965, 16.364], [5.798, 1.907, 16.183]]}, "run_times": ["melt and quench of 2 cells with the learned potential PET-MAD, 64 runs (164 atoms): 2,013 to 5,082 s each on 4 vCPUs (AMD EPYC, Intel Xeon).", "r²SCAN relaxation, 128 runs (164 atoms): 107 to 628 s each on 16 vCPUs (AMD EPYC, Intel Xeon).", "HSE06 single point, 4 runs (164 atoms): 346 to 918 s each on 16 vCPUs (AMD EPYC, Intel Xeon)."]}